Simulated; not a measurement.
{"formula": "FeV3O8", "space_group": "P-1", "property": "effective masses", "method": {"name": "r²SCAN+U without spin–orbit coupling or phonons, as the bare bands' conductivity masses, averaged over each edge's carriers at 300 K", "program": "The DFT code and BoltzTraP2 26.3.1"}, "notes": ["A carrier's mass is the harmonic mean over directions.", "The distance to the next band is the least at one k-point, among the states within 0.1 eV of the edge.", "The moments are held in their order, which a real crystal may have lost at 300 K. Another order, even of nearly the same energy, can halve or double a heavy mass.", "Values are capped at 50 mₑ. A heavier mass is only rough, and the interpolation's noise can make it far too light.", "These masses can depend strongly on the U, and with the same U two codes differed by a quarter in one of our tests. Real carriers in such a crystal may hop as small polarons, which are left out.", "The remaining notes are on the crystal's structure and ground state.", "In our tests on oxides, the gap in r²SCAN with a U missed measured ones by 0.5 eV on average, and was about as often too wide as too narrow.", "r²SCAN+U can choose the wrong magnetic order, or give one to a crystal that really has none."], "caution": "Some of these results are doubtful; see the notes after them.", "values": {"electron_mass_mₑ": 25, "electron_masses_by_direction_mₑ": {"at 3° from c": 14, "at 11° from the normal to the ac plane": 27, "at 3° from the normal to the bc plane": "over 50"}, "electron_density_of_states_mass_mₑ": 12, "effective_density_of_conduction_states_at_300_K_per_cm3": 1e+21, "distance_to_the_next_conduction_band_of_its_spin_eV": 0.01, "hole_mass_mₑ": 4.8, "hole_masses_by_direction_mₑ": {"at 3° from [01−1]": 2.0, "at 3° from [011]": 7.8, "normal to the bc plane": "over 50"}, "hole_density_of_states_mass_mₑ": 5.8, "effective_density_of_valence_states_at_300_K_per_cm3": 3.5e+20, "distance_to_the_next_valence_band_of_its_spin_eV": 0.06}, "structure": {"cell": {"a": 6.271, "b": 7.445, "c": 7.462, "alpha": 60.14, "beta": 67.25, "gamma": 84.9}, "sites": [["Fe", "2i", 0.0911, 0.2969, 0.0067], ["V", "2i", 0.0892, 0.7913, 0.4923], ["V", "2i", 0.3069, 0.0603, 0.6674], ["V", "2i", 0.3056, 0.5563, 0.154], ["O", "2i", 0.0077, 0.052, 0.3039], ["O", "2i", 0.0066, 0.5549, 0.7954], ["O", "2i", 0.2175, 0.6868, 0.3252], ["O", "2i", 0.2339, 0.2789, 0.4222], ["O", "2i", 0.2374, 0.1837, 0.8116], ["O", "2i", 0.2441, 0.7926, 0.9093], ["O", "2i", 0.3956, 0.408, 0.9554], ["O", "2i", 0.3948, 0.8999, 0.4539]], "relaxed_in": "r²SCAN+U (U = 2.5 eV on Fe and 1 eV on V)", "starting_structure": "a calculated one from the Alexandria database"}, "ground_state": {"method": "r²SCAN+U", "program": "dft", "energy_above_hull_meV_per_atom": 18, "magnetic_order": "antiferromagnetic"}, "notes_on_the_results": {"notes": ["Electrons: 13.9 mₑ at 3° from c, 26.9 at 11° from the normal to the ac plane and 77 at 3° from the normal to the bc plane, with a harmonic mean of 24.5. Their density-of-states mass, with all bands and valleys, is 11.8 mₑ. At the edge's own wavevector, the next band of its spin lies 0.13 eV higher. Among the states within 0.1 eV of the edge, that vertical distance falls to about 0.01 eV.", "Holes: 2.00 mₑ at 3° from [01−1], 7.81 at 3° from [011] and 1300 normal to the bc plane, with a harmonic mean of 4.77. Their density-of-states mass, with all bands and valleys, is 5.83 mₑ. At the edge's own wavevector, the next band of its spin lies 0.17 eV lower. Among the states within 0.1 eV of the edge, that vertical distance falls to about 0.06 eV.", "The gap of these bands, 0.99 eV, is well under HSE06's, 2.29, but HSE06 can overstate the gaps of such compounds, so either may be the nearer.", "The magnetic cell is twice as large as the crystal's primitive cell. That folds the bands, so the next band can be the same one, brought from another wavevector."], "on_the_method": {"known_error": "We have no test on magnets or on bands as narrow as its electrons' and holes', whose masses depend strongly on the functional and the U, and whose real carriers often hop as small polarons."}}, "run_times": {"this_property": ["r²SCAN+U single point with band energies, 8 runs (48 atoms, 75 k-points, spin-polarised): from 53 s (bands at 1 k-point) to 5.4 min (bands at 303 k-points) on 16 vCPUs (AMD EPYC), summing to 24 min.", "BoltzTraP2, band interpolation and Boltzmann transport (48 atoms, 24 bands, 326 irreducible k-points): 12 s on 4 vCPUs (AMD EPYC).", "Together these used 6.5 vCPU-hours."]}}